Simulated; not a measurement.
{"what": "The passage of one Bi atom through monolayer 1H-WSe₂ with two neighbouring empty Se columns.", "series": ["Metals through monolayer 1H-WSe₂ with two neighbouring empty Se columns (the metal changes)", "Bi through openings in monolayer 1H-WSe₂ (the opening changes)"], "method": "Plane-wave PAW DFT in our DFT code, with a smooth cutoff about 450 eV, Gaussian smearing of 0.01 eV, a dipole correction and a search for lower electronic states at each minimum and top. Structures, and every value that names no other method, are from r²SCAN+rVV10 on Γ alone, at its own lattice constant. The values of HSE06+rVV10, rev-vdW-DF2, RPBE are single points at those structures, and not their own minima or saddles. HSE06's rVV10 has our DFT code's own fitted damping. RPBE has no dispersion. Each value under energies includes the change that r²SCAN+rVV10 gave on a Γ-centred 3×3 k-mesh. The periodic cell is neutral, with one guest, and the sheet free-standing, with no substrate, metal film or field. Energies are static, with no zero-point or thermal terms, and with collinear spin and no spin–orbit coupling.", "search": "The learned potential PET-MAD-S 1.6 proposed the structures: it dropped the atom on up to ten spots of each face (or of one, where they're alike) and put it at 16 random places in the sheet, all within 3.1 Å of the defect's middle, and relaxed 13 ways through, of which 1 had its minima relaxed in DFT. The minima and tops given here were then relaxed in r²SCAN+rVV10, with every atom free and the cell fixed, the tops by a climbing elastic band. The atom was also dropped into the widest channel in r²SCAN+rVV10 itself. The path is the lowest over all those hops, which may be joined through copies by symmetry. Hops that looked far lower than the highest weren't climbed. No path was tried on which the atom stays behind in place of one of the sheet's, so a lower route may exist.", "lab_check": "The barriers are unchecked, as we found no measured one for a metal's passage through a known opening. Against related measurements, mostly on supported sheets or bulk crystals, r²SCAN+rVV10 missed two of our marks. Taking a top under the free atom's energy plus 0.3 eV as passable, it gave 4 of 5 reported outcomes (3 of them inferred with DFT's help), but not the only one that was blocked, Au at bilayer silica. For K on graphene it gave a binding 46% (0.46 eV) stronger, and a height just over 7% lower, than those on graphite, against marks of 25% and 7%. It met our marks on 6 bond lengths in graphene's holes (1.2% off on average; 4 are EXAFS fits of N-doped carbon powders) and on adatoms' sites and magnetism (5 of 6 right, but not Co's site).", "known_errors": "The search can miss a lower path or minimum. A second one, with other random starts and twice the effort, moved 5 of 58 random cases' barriers by over 0.1 eV: one down by 0.4 eV (53%), and four up by 8 to 14%. Another learned potential led DFT to a barrier over 0.1 eV lower in 2 of 27 (by 4 to 5%), and to such a deeper minimum in 1 of 28 (by 7% of its binding). Cells about twice as large moved 10 barriers by 0.05 eV on average (1.5% of their mean, but 45% of the smallest), and their binding energies by up to 7%, though the cases that depend most on the k-mesh weren't among them. In 4 cases VASP, on the same structures, differed by up to 0.02 eV in the barrier (at most 8%) and up to 0.13 eV in the binding energy (29% of that one).", "definitions": "A minimum counts if the guest has pulled none of the sheet's atoms from its place and lies within 3.9 Å of the defect's axis, or else only where no other was found. A landing is the lowest such one that an atom dropped from that side relaxed into, which can lie within the sheet, or at which the proposed paths stopped at over 2.2 Å from the middle on that side, if the way from there has the same top. A barrier is the path's top over that landing, so it leaves out the energy to get away again afterwards. The binding energy is the free atom's and the empty sheet's, less that of the deepest minimum that counts, which needn't lie on the path. A height is over the sheet's middle plane, as that lies about the atom. The solid metal is rhombohedral Bi.", "empty_sheet": {"cell": "W27Se50", "unstrained_lattice_constant_A": 3.299, "faces_are_alike": true, "widest_straight_channel_radius_to_the_nuclei_A": 1.65, "cell_moment_muB": {"r²SCAN+rVV10": 0.0, "HSE06+rVV10": 0.0, "rev-vdW-DF2": 0.0, "RPBE": 0.0}, "highest_filled_and_lowest_empty_level_from_the_upper_vacuum_eV": {"r²SCAN+rVV10": [-5.37, -4.51], "HSE06+rVV10": [-5.61, -4.37]}, "about": "This is the lowest form that was found from starts near the plain cut. One whose atoms have hopped to other sites could be lower.", "largest_move_as_the_opening_relaxed_A": 0.38}, "free_atom_moment_muB": {"r²SCAN+rVV10": 3.0, "HSE06+rVV10": 3.0, "rev-vdW-DF2": 3.0, "RPBE": 3.0}, "outcome": "In r²SCAN+rVV10 the opening holds the atom 2.5 eV more tightly than the perfect sheet does, so getting away costs more than passing.", "energies": {"barrier_from_above_eV": {"r²SCAN+rVV10": 2.25, "HSE06+rVV10": 1.9, "rev-vdW-DF2": 2.43, "RPBE": 2.7}, "binding_energy_eV": {"r²SCAN+rVV10": 2.8, "HSE06+rVV10": 3.34, "rev-vdW-DF2": 2.93, "RPBE": 1.91}, "top_over_the_free_atom_eV": {"r²SCAN+rVV10": -0.55, "HSE06+rVV10": -1.44, "rev-vdW-DF2": -0.5, "RPBE": 0.79}, "deepest_minimum_over_the_solid_metal_eV": {"r²SCAN+rVV10": -0.26}, "top_over_the_solid_metal_eV": {"r²SCAN+rVV10": 1.99}, "deepest_minimum_over_an_adatom_on_the_perfect_sheet_eV": {"r²SCAN+rVV10": -2.52, "HSE06+rVV10": -3.0, "rev-vdW-DF2": -2.6, "RPBE": -1.97}, "top_over_an_adatom_on_the_perfect_sheet_eV": {"r²SCAN+rVV10": -0.26, "HSE06+rVV10": -1.1, "rev-vdW-DF2": -0.17, "RPBE": 0.73}}, "agreement": {"barrier_from_above": "The 4 functionals span 0.80 eV (36% of r²SCAN+rVV10's value), and agree on the sign.", "binding_energy": "The 4 functionals span 1.43 eV (51% of r²SCAN+rVV10's value), and agree on the sign.", "top_over_the_free_atom": "The 4 functionals span 2.23 eV (405% of r²SCAN+rVV10's value), and differ in sign."}, "rates": {"about": "log₁₀ of the passages a second of an atom at the upper landing, by Arrhenius's law with an assumed, and not calculated, attempt frequency of 10¹³ per second. It leaves out getting away on the far side, and the atom's leaving by easier ways.", "at_100_C": {"r²SCAN+rVV10": -17.4, "HSE06+rVV10": -12.7, "rev-vdW-DF2": -19.8, "RPBE": -23.5, "spread_in_decades": 10.8}, "at_400_C": {"r²SCAN+rVV10": -3.8, "HSE06+rVV10": -1.2, "rev-vdW-DF2": -5.2, "RPBE": -7.2, "spread_in_decades": 6.0}}, "landing_from_above": {"height_A": 2.26, "nearest_neighbours_A": {"W": [2.83, 2.86, 2.96]}, "guest_hirshfeld_moment_muB": 0.27, "guest_bader_charge_e": 0.2, "largest_move_of_a_sheet_atom_A": 0.33, "cell_moment_muB": {"r²SCAN+rVV10": 1.0, "HSE06+rVV10": 1.0, "rev-vdW-DF2": 1.0, "RPBE": 1.0}, "highest_filled_and_lowest_empty_level_from_the_upper_vacuum_eV": {"r²SCAN+rVV10": [-5.09, -4.74], "HSE06+rVV10": [-5.3, -4.67]}}, "top_of_the_path": {"height_A": 1.03, "nearest_neighbours_A": {"W": [2.62, 2.67, 2.73]}, "guest_hirshfeld_moment_muB": 0.03, "guest_bader_charge_e": -0.12, "sheet_bonds_opened": ["W–W from 2.80 to 4.72 Å"], "sheet_bonds_made": ["Se–W from 4.11 to 2.62 Å", "Se–W from 4.11 to 2.84 Å"], "largest_move_of_a_sheet_atom_A": 1.44, "cell_moment_muB": {"r²SCAN+rVV10": 1.0, "HSE06+rVV10": 1.0, "rev-vdW-DF2": 1.0, "RPBE": 1.0}, "highest_filled_and_lowest_empty_level_from_the_upper_vacuum_eV": {"r²SCAN+rVV10": [-4.82, -4.4], "HSE06+rVV10": [-5.15, -4.27]}, "energy_of_bending_the_sheet_alone_eV": 3.4}, "path": {"about": "From above to below, in r²SCAN+rVV10, without the finer mesh. Energies count from the landing from above, and the images' include the smearing's entropy.", "steps": [{"minimum_eV": 0.0, "height_A": 2.26, "nearest_neighbours_A": {"W": [2.83, 2.86, 2.96]}}, {"hop": "climbed", "top_eV": 2.19, "images_height_A": [2.26, 2.05, 1.52, 1.03, 0.11, -0.62, -1.38, -1.98, -2.26], "images_eV": [0.0, 0.89, 1.79, 2.19, 2.03, 2.12, 1.86, 1.33, 0.0], "images_cell_moment_muB": [1.0, 1.0, 1.0, 1.0, 1.0, 1.0, 1.0, 1.0, 1.0], "its_dips_relaxed": [{"minimum_eV": 2.02, "height_A": 0.0, "nearest_neighbours_A": {"W": [2.55, 2.59, 2.67]}}]}, {"minimum_eV": 0.0, "height_A": -2.26, "nearest_neighbours_A": {"W": [2.83, 2.86, 2.96]}}], "crosses_this_far_from_the_axis_A": 0.9}, "structures": {"about": "Cartesian positions in Å, from r²SCAN+rVV10, of the guest and of 24 of the sheet's atoms about its way.", "cell": [[14.846, 8.572, 0.0], [-14.846, 8.572, 0.0], [0.0, 0.0, 17.0]], "empty": ["W 2.13 -0.62 0.00", "Se 3.93 -1.40 1.64", "Se 3.93 -1.40 -1.64", "Se -3.95 1.44 1.66", "Se -3.95 1.44 -1.66", "W -0.66 -0.38 0.00", "W -2.23 2.23 0.00", "Se -2.43 4.16 1.64", "Se -2.43 4.16 -1.64", "W 0.53 2.15 0.00", "Se 2.18 1.26 1.67", "Se 2.18 1.26 -1.67", "W -0.82 5.17 0.00", "Se 0.76 4.10 1.64", "Se 0.76 4.10 -1.64", "W 3.99 2.30 0.00", "W -2.34 -3.18 0.00", "Se -0.73 -4.14 1.66", "Se -0.73 -4.14 -1.66", "W 0.82 -3.04 0.00", "Se 2.39 -4.18 1.64", "W -3.93 -0.43 0.00", "Se -2.17 -1.25 1.72", "Se -2.17 -1.25 -1.72"], "landing_from_above": ["Bi -0.71 1.14 2.32", "W 2.19 -0.61 0.07", "Se 3.99 -1.41 1.68", "Se 3.93 -1.39 -1.62", "Se -4.03 1.43 1.68", "Se -3.95 1.44 -1.61", "W -0.53 -0.66 0.11", "W -2.27 2.32 0.09", "Se -2.46 4.25 1.70", "Se -2.42 4.19 -1.61", "W 0.60 2.26 0.07", "Se 2.38 1.34 1.67", "Se 2.20 1.26 -1.61", "W -0.82 5.21 0.04", "Se 0.81 4.22 1.68", "Se 0.76 4.15 -1.62", "W 4.05 2.33 -0.03", "W -2.41 -3.28 -0.02", "Se -0.76 -4.20 1.65", "Se -0.73 -4.16 -1.66", "W 0.81 -3.07 0.03", "Se 2.39 -4.20 1.67", "W -3.99 -0.46 0.03", "Se -2.32 -1.45 1.72", "Se -2.21 -1.28 -1.62"], "top_of_the_path": ["Bi -0.64 0.71 1.12", "W 2.33 -0.90 0.04", "Se 4.07 -1.48 1.69", "Se 4.01 -1.46 -1.69", "Se -4.07 1.50 1.72", "Se -3.90 1.48 -1.55", "W -0.64 -1.81 0.23", "W -2.34 2.61 0.14", "Se -2.46 4.43 1.78", "Se -2.41 4.32 -1.65", "W 0.70 2.72 0.09", "Se 2.34 1.29 1.62", "Se 2.10 1.23 -1.53", "W -0.82 5.31 0.05", "Se 0.83 4.44 1.79", "Se 0.76 4.35 -1.74", "W 3.99 2.32 -0.03", "W -2.72 -3.43 0.02", "Se -0.70 -4.01 1.65", "Se -0.71 -4.02 -1.56", "W 1.27 -3.37 0.02", "Se 2.66 -4.35 1.76", "W -4.11 -0.44 0.09", "Se -2.67 -1.63 1.82", "Se -2.38 -1.40 -1.54"]}, "run_times": ["relaxation with r²SCAN+rVV10 in our DFT code (3 atoms): 8 s on 8 vCPUs (AMD EPYC).", "starting structures, relaxed by the learned potential PET-MAD-S 1.6 (77 atoms): 65 s on 4 vCPUs (AMD EPYC).", "r²SCAN+rVV10 relaxations in our DFT code, with searches for lower electronic states, 22 runs (77 to 78 atoms): 145 to 828 s each on 16 vCPUs (AMD EPYC, AMD EPYC 9755, Intel Xeon).", "a search for resting places and paths, by the learned potential PET-MAD-S 1.6 (78 atoms): 944 s on 8 vCPUs (AMD EPYC).", "r²SCAN+rVV10 climbing elastic band in our DFT code, with a search for lower electronic states at its top (78 atoms): 12,971 s on 16 vCPUs (Intel Xeon).", "single points in our DFT code, with searches for lower electronic states, by r²SCAN+rVV10, rev-vdW-DF2, RPBE, 4 runs (1 to 78 atoms): 51 to 1,771 s each on 16 vCPUs (AMD EPYC, Intel Xeon).", "HSE06+rVV10 single point in our DFT code, started from r²SCAN+rVV10's, with searches for lower electronic states, 2 runs (78 atoms): 52 to 57 s each on one H100.", "single points in our DFT code, with searches for lower electronic states, by r²SCAN+rVV10 (77 atoms): 574 s on 16 vCPUs (Intel Xeon).", "HSE06+rVV10 single point in our DFT code, started from r²SCAN+rVV10's, with searches for lower electronic states, 2 runs (1 to 77 atoms): 17 to 48 s each on one H200.", "r²SCAN+rVV10 relaxation of the solid metal in our DFT code (2 atoms): 22 s on 8 vCPUs (AMD EPYC)."]}